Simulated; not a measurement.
{"formula": "RbK2MoS4", "space_group": "C2", "property": "band gap", "method": {"name": "HSE06, without phonons or spin–orbit coupling", "program": "dft", "known_error": "In our one test on a magnet of a 4d or 5d metal HSE06's gap was about 2 eV wider than the measured one, and in 44 magnetic insulators of 3d metals it missed by 0.7 eV on average."}, "notes": ["The least direct gap is taken within one spin.", "An atomic sphere holds only a third to three quarters of a 4d or 5d ion's spin.", "Coordinates of k are in the reciprocal axes of the conventional cell.", "The remaining notes are on the crystal's structure and ground state.", "r²SCAN+rVV10 can give a metal moments that are too large, or that the real one lacks, and can choose the wrong order."], "caution": "Some of these results are doubtful; see the notes after them.", "values": {"band_gap_eV": 0.29, "gap_type": "indirect", "valence_top_at": "Γ", "conduction_bottom_at": "zone-boundary point k = (1, 0, 0)", "least_direct_gap_eV": 1.17, "least_direct_gap_at": "zone-boundary point k = (0.5, 0.5, −0.5)", "sizes_of_the_largest_moments_within_atomic_spheres_μB": {"Mo": 0.57}}, "structure": {"cell": {"a": 10.013, "b": 7.721, "c": 7.682, "beta": 128.98}, "sites": [["Rb", "2a", 0, 0, 0], ["K", "2a", 0, 0.5038, 0], ["K", "2b", 0, 0.9362, 0.5], ["Mo", "2b", 0, 0.43, 0.5], ["S", "4c", 0.1567, 0.2705, 0.8175], ["S", "4c", 0.1757, 0.6007, 0.4921]], "relaxed_in": "r²SCAN+rVV10", "starting_structure": "a calculated one from the Alexandria database"}, "ground_state": {"method": "r²SCAN+rVV10", "program": "dft", "energy_above_hull_meV_per_atom": 36, "band_gap_eV": 0.0, "magnetic_order": "ferromagnetic", "kind_of_order_is_decided_in_this_method": false}, "notes_on_the_results": {"notes": ["Both edges belong to the majority spin.", "HSE06 can hold up moments and open a false gap in a compound of a 4d or 5d metal that is really a metal, as many ruthenates and molybdates are.", "The remaining notes are on the crystal's structure and ground state.", "The crystal's relaxation moved far from the starting structure.", "The crystal's relaxation began in space group I-4 with 8 atoms in the primitive cell, and didn't keep that symmetry.", "The magnetic order is undecided, since the lowest states are too close to rank with confidence."]}, "run_times": {"this_property": ["HSE06 single point with band energies, 3 runs (8 atoms, 75 k-points, bands at 7 k-points, spin-polarised): 66 s to 2.2 min each on 16 vCPUs (Intel Xeon), summing to 4.8 min.", "PBEsol+U single point, 2 runs (8 atoms, 12 k-points, spin-polarised): 8 to 11 s each on 4 vCPUs (Intel Xeon).", "PBEsol+U search for the lowest filling of the orbitals (8 atoms, 12 k-points, spin-polarised, light settings): 61 s on 4 vCPUs (Intel Xeon).", "Together these used 83 vCPU-minutes."]}}